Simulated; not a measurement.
{"formula": "Pd4Ag3Au4", "space_group": "Immm", "property": "Bader charges", "method": {"name": "r²SCAN, with Bader's analysis of the density", "program": "our DFT code", "known_error": "In our tests on over 100 crystals, our DFT code's and VASP's mean charges of an element differed by 0.01 e in the median, and by about 0.3 e at most, in perchlorates, where our DFT code's match a calculation with all the electrons."}, "notes": ["A Bader charge is not an oxidation state: in a salt it's usually smaller, and in an alloy it also counts how the atoms share the space.", "Our own script averages the atoms' charges, and gives any maximum of the density on a bond between two like atoms of a non-metal or metalloid to those atoms.", "Electrons between the atoms, as in an electride, count as an atom's unless the density has a maximum there.", "The values leave out spin–orbit coupling."], "structure": {"cell": {"a": 2.816, "b": 4.701, "c": 27.651}, "sites": [["Pd", "4i", 0, 0, 0.0879], ["Pd", "4i", 0, 0, 0.2644], ["Ag", "2b", 0, 0.5, 0.5], ["Ag", "4j", 0.5, 0, 0.3541], ["Au", "4i", 0, 0, 0.445], ["Au", "4j", 0.5, 0, 0.1773]], "relaxed_in": "r²SCAN", "starting_structure": "a calculated one from the Alexandria database"}, "values": {"mean_charges_e": {"Pd": -0.02, "Ag": 0.23, "Au": -0.15}, "mean_basin_volumes_Å3": {"Pd": 15.8, "Ag": 15.4, "Au": 18.4}}, "ground_state": {"method": "r²SCAN", "program": "our DFT code", "energy_above_hull_meV_per_atom": 40, "magnetic_order": "none"}, "run_times": {"this_property": ["Our DFT code, r²SCAN single point with Bader charges (11 atoms, 480 k-points): 81 s on 4 vCPUs (Intel Xeon)."]}}